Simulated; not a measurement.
{"formula": "BaSi4O9", "space_group": "P321", "property": "band gap under pressure", "method": {"name": "r²SCAN, from cells of slightly less and more volume with the shape and atoms relaxed, at 0 K", "program": "dft", "known_error": "In our tests of r²SCAN on nine mostly stiff crystals without moments, the gap's dE/d ln V was on average 1.0 eV from the measured one and its dE/dP 7 meV per GPa, though a soft crystal's error per GPa can be many times that."}, "notes": ["The remaining notes are on the crystal's structure and ground state.", "The measured crystal that matches it was made under high pressure, and may be only metastable at normal pressure.", "A real form can lie above another if it is made at high pressure or temperature. DFT can also misrank two forms, as r²SCAN puts rutile above anatase, and hcp Co above bcc.", "The gap in r²SCAN is typically 20 to 30% too narrow, by our tests."], "values": {"gap_slope_with_pressure_meV_per_GPa": 48.9, "gap_slope_with_log_volume_eV": -5.94, "least_direct_gap_slope_with_log_volume_eV": -5.94, "hydrostatic_bulk_modulus_GPa": 121}, "structure": {"cell": {"a": 11.266, "c": 4.487}, "sites": [["Ba", "3e", 0.3343, 0, 0], ["Si", "1a", 0, 0, 0], ["Si", "2d", "1/3", "2/3", 0.9032], ["Si", "3f", 0.8188, 0, 0.5], ["Si", "6g", 0.1477, 0.6649, 0.4125], ["O", "3f", 0.5289, 0, 0.5], ["O", "6g", 0.0713, 0.1491, 0.7657], ["O", "6g", 0.1114, 0.7863, 0.33], ["O", "6g", 0.186, 0.6018, 0.1308], ["O", "6g", 0.2586, 0.7406, 0.6759]], "relaxed_in": "r²SCAN", "starting_structure": "a measured one from the Crystallography Open Database"}, "ground_state": {"method": "r²SCAN", "program": "dft", "energy_above_hull_meV_per_atom": 30, "band_gap_eV": 5.32, "magnetic_order": "none"}, "notes_on_the_results": {"notes": ["With 2% less and more volume (steps of 0.02 in ln V), and the shape and atoms relaxed, the pressure changes by +2.52 and −2.34 GPa, which is a bulk modulus of 121 GPa. Each 1% of volume changes a by 0.34% and c by 0.31%.", "The r²SCAN gap changes by +117 meV when squeezed and by −121 meV when stretched, so dE/d ln V is −5.94 eV and dE/dP is 48.9 meV per GPa.", "The gap stays direct, so the least direct gap has nearly the same slope.", "The remaining notes are on the crystal's structure and ground state.", "The crystal's relaxation began in space group P3 with 42 atoms in the primitive cell, and ended within 0.03 Å of the higher symmetry of space group P321.", "Another structure of this formula, one from the Materials Project in space group P-6c2, lies 21 meV per atom below the crystal."]}, "run_times": {"this_property": ["r²SCAN relaxation in a fixed cell, 5 runs (42 atoms, 108 k-points): from 21 s (1 step) to 3.6 min (6 steps) on 16 vCPUs (AMD EPYC), summing to 8.2 min.", "r²SCAN single point with band energies, 3 runs (42 atoms, 20 k-points, bands at 29 k-points): 14 to 26 s each on 16 vCPUs (AMD EPYC), summing to 54 s.", "Together these used 2.4 vCPU-hours."]}}